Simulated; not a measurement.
{"formula": "Sr2UHfN4", "space_group": "P2/m", "property": "band gap", "method": {"name": "HSE06, without phonons or spin–orbit coupling", "program": "dft", "known_error": "In our tests HSE06 left no gap in two magnets that are measured to have one of about 1 eV or more."}, "notes": ["The calculation keeps the crystal's symmetry, so it could miss a gap that needs orbitals or charges to order, or atoms to pair.", "The remaining notes are on the crystal's structure and ground state.", "A partly filled 5f shell has several states in r²SCAN, and a calculation can end in one that is up to 0.1 eV per atom above the lowest, with another gap and another ranking of the magnetic orders. In our tests, r²SCAN's volumes for metals with moments on uranium ran from 4% too small to 7% too large. In our tests against measurement, r²SCAN bound U₂N₃ too strongly, by 0.12 to 0.15 eV per atom, though it had UN's formation energy right.", "DFT can miss strong correlation in the 5f bands of uranium, so the real states at the Fermi level may be quite different.", "r²SCAN can give a metal moments that are too large, or that the real one lacks, and can choose the wrong order."], "caution": "The crystal's structure or ground state is in some doubt; see the notes after the results.", "values": {"band_gap_eV": 0.0}, "structure": {"cell": {"a": 5.945, "b": 3.467, "c": 6.244, "beta": 108.03}, "sites": [["Sr", "1a", 0, 0, 0], ["Sr", "1e", 0.5, 0.5, 0], ["U", "1f", 0, 0.5, 0.5], ["Hf", "1g", 0.5, 0, 0.5], ["N", "2m", 0.2436, 0, 0.6977], ["N", "2n", 0.2706, 0.5, 0.3045]], "relaxed_in": "r²SCAN", "starting_structure": "a calculated one from the Alexandria database"}, "ground_state": {"method": "r²SCAN", "program": "dft", "energy_above_hull_meV_per_atom": 24, "band_gap_eV": 0.0, "band_gap_with_spin_orbit_eV": 0.0, "magnetic_order": "antiferromagnetic", "kind_of_order_is_decided_in_this_method": false}, "notes_on_the_results": {"notes": ["The remaining notes are on the crystal's structure and ground state.", "The ground state's moments on uranium are the spins alone, without the orbital moments that spin–orbit coupling brings. The real moments on uranium, and their order, may be quite different, and in many such metals they vanish.", "The magnetic order is undecided, since the lowest states are too close to rank with confidence.", "Spin–orbit coupling takes the ground state's density of states at the Fermi level from 0.36 to 0.47 per eV per atom."]}, "run_times": {"this_property": ["HSE06 single point with band energies, 2 runs (16 atoms, 70 k-points, bands at 11 k-points, spin-polarised): 9.3 to 11 min each on 16 vCPUs (AMD EPYC).", "PBEsol+U single point, 3 runs (16 atoms, 15 k-points, spin-polarised): 6 to 15 s each on 4 vCPUs (AMD EPYC), summing to 27 s.", "PBEsol+U search for the lowest filling of the orbitals (16 atoms, 15 k-points, spin-polarised, light settings): 17 s on 4 vCPUs (AMD EPYC).", "Together these used 5.4 vCPU-hours."]}}